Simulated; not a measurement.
{"property": "migration barrier of a dopant or an impurity", "host": "ZnO", "host_structure": "wurtzite", "guest": "S", "defect": "interstitial S", "charge": 0, "unpaired_electrons": 0, "choice_of_charge": "A rough first look in r²SCAN tried the charges +2, 0 and −2, and set aside −2, for which it had no lowest form that held its carriers. This one was taken as the lowest of the rest over part of the gap. It needn't be the stable one at a given Fermi level.", "definition": "The highest point of the lowest path that was found on which the guest can travel without end in at least one direction, counted from the defect's lowest form (a form is a relaxed local minimum), at a fixed charge and spin. As for diffusion in equilibrium, the path needn't pass through that form, though a guest that starts there has to get out of it first. The guest may take a host atom's site while that atom stays beside it (within 3.3 Å for the lowest form, unless the path has a lower one, and about 4.7 Å on the way, or 0.3 Å more in the larger cell). It leaves out the energy to form the defect, and any trapping at others.", "method": "Plane-wave PAW DFT in our DFT code, on the host's r²SCAN lattice, with the supercell fixed and all atoms free. Forms were relaxed from many starts and joined by climbing-image elastic bands, in r²SCAN at 420 eV, in 96 sites with one mean-value k-point. The search then went on from its low forms and hops in 300 sites with one mean-value k-point. In all it took 104 relaxations and 76 bands in r²SCAN. r²SCAN's barrier is from single points on the deciding structures, at 520 eV with 2×2×2 k-points. HSE06's adds to each of those the change from r²SCAN to HSE06 in the 96-site cell, where both relaxed the forms and the bands. HSE06 had no search of its own. The barrier has no spin polarisation. Single points at 420 eV, with the searches' k-points, then tested the lowest form and the highest saddle against r²SCAN's triplet and, if that lay under 2.5 eV above, against a start with opposite spins. Warnings about magnetism can come from those. There is no zero-point, thermal, spin–orbit or added dispersion term.", "known_errors": "Against measured barriers of interstitials, r²SCAN missed 13 in covalent semiconductors, mostly silicon, by 0.11 eV on average (at worst 0.75 too low); 5 of H, Li and He in TiO₂, SnO₂ and In₂O₃ by 0.42 eV on average (at worst 1.15 too low); and 10 loosely measured ones, most in nitrides, by 0.43 eV on average (at worst 1.15 too low). HSE06 did about as well. None was of a halogen or in HfO₂, ZrO₂ or Al₂O₃, and a measured barrier can include trapping or be along a harder direction. The search can miss a lower form or path. A second one, with other random starts and twice the effort, moved 3 of 97 barriers by over 0.1 eV. VASP, on the same structures, came within 0.02 eV of 18 r²SCAN barriers of closed-shell defects in hosts with a gap, on average, and 0.11 at worst.", "migration_barrier_eV": {"r2SCAN": 0.77, "HSE06": 0.82}, "r2SCAN_barrier_is_for_travel": "in all three dimensions", "directions": {"about": "These are r²SCAN's as relaxed, and those by extent count from form A. Directions and planes are in the conventional cell, and stand for their equivalents, which together may span more dimensions than one path does. All but the lowest had a lighter search, and so are upper bounds.", "r2SCAN_barriers_by_extent_of_travel_eV": {"in all three dimensions": 0.76}, "if_it_never_rests_on_a_host_site": {"r2SCAN_barrier_eV": 3.05, "from_a_form_whose_r2SCAN_energy_is_eV": 0.12, "which_is": "S 0.7 Å from a site of O, with a displaced O atom 1.6 Å from it. Nearest to the guest are 1 O at 1.63 Å."}}, "path": {"about": "Structures and energies here are r²SCAN's as relaxed, before the final single points, and energies count from form A. A letter stands for all of a form's copies by symmetry, and a hop may be taken either way. Up to five of the lowest forms are listed, with those on the path. Other atoms than those named may lie well off their sites.", "forms": {"A": {"r2SCAN_energy_eV": 0.0, "is": "S 0.6 Å from a site of O, with a displaced O atom 1.7 Å from it. Nearest to the guest are 1 O at 1.66 Å."}, "B": {"r2SCAN_energy_eV": 0.12, "is": "S 0.7 Å from a site of O, with a displaced O atom 1.6 Å from it. Nearest to the guest are 1 O at 1.63 Å."}, "C": {"r2SCAN_energy_eV": 0.16, "is": "S 0.6 Å from a site of O, with a displaced O atom 1.6 Å from it. Nearest to the guest are 1 O at 1.63 Å."}, "D": {"r2SCAN_energy_eV": 0.21, "is": "S 0.6 Å from a site of O, with a displaced O atom 1.6 Å from it. Nearest to the guest are 1 O at 1.64 Å."}, "E": {"r2SCAN_energy_eV": 0.89, "is": "S on a site of O, with a displaced O atom 3.1 Å from it. Nearest to the guest are 4 Zn at 2.23 to 2.24 Å."}}, "hops": [{"hop": 1, "between": ["B", "A"], "largest_moves": "S by 2.6 Å", "r2SCAN_energies_along_it_eV": [0.13, 0.16, 0.35, 0.7, 0.76, 0.39, 0.0], "is_the_highest": true}, {"hop": 2, "between": ["A", "A"], "largest_moves": "O by 1.3 Å and S by 0.7 Å", "r2SCAN_energies_along_it_eV": [0.0, 0.05, 0.15, 0.06, 0.0]}], "a_sequence_of_hops_that_repeats": [1, 1, 2], "at_the_highest_saddle": "Nearest to the guest are 1 O at 1.89 Å, 1 O at 2.10 Å and 1 Zn at 2.18 Å."}, "r2SCAN_as_relaxed_by_sites_in_the_supercell_eV": {"96": 0.77, "300": 0.76, "96, for the larger cell's form and saddle": 0.77}, "structures": {"about": "The cells are the host's r²SCAN ones. The atoms are those within 4.5 Å of the guest, in Å from it, as r²SCAN relaxed them. The saddle needn't lie beside the lowest form.", "space_group": "P6_3mc (186)", "conventional_cell_ang": [[3.235, 0.0, 0.0], [-1.618, 2.802, 0.0], [0.0, 0.0, 5.211]], "supercell_ang": [[0.0, 0.0, -15.634], [8.088, -14.008, 0.0], [-8.088, -14.008, 0.0]], "lowest_form": ["S 0.00 0.00 0.00", "O -1.01 0.59 1.18", "Zn 1.66 -0.95 1.12", "Zn -0.43 0.26 -2.17", "Zn -2.34 -0.87 1.20", "Zn -0.41 2.47 1.20", "O 1.30 -0.74 -2.35", "O 1.38 -2.74 0.37", "O 3.07 0.19 0.37", "O -2.09 -0.74 -2.40", "O -0.40 2.19 -2.40", "Zn 1.27 -2.57 -1.60", "Zn 2.87 0.20 -1.60", "O -2.01 -2.60 0.39", "O 1.26 3.05 0.39", "O 1.29 -0.74 3.02", "Zn -0.41 0.24 3.45", "Zn -1.97 -2.53 -1.59", "Zn 1.21 2.99 -1.59", "Zn -0.34 -3.48 0.99", "Zn 2.85 2.05 0.99", "O -3.72 0.21 0.34", "O -2.03 3.13 0.34", "O -2.09 -0.81 3.15", "O -0.34 2.22 3.15", "Zn -3.62 0.22 -1.63", "Zn -1.99 3.04 -1.63", "O -0.37 -3.49 -2.23", "O 2.85 2.08 -2.23", "Zn -3.57 2.07 0.98"], "highest_saddle": ["S 0.00 0.00 0.00", "O 1.10 0.64 -1.40", "O -0.93 -0.54 1.80", "Zn -1.53 -0.88 -1.27", "Zn 0.85 0.49 2.16", "Zn 0.75 2.40 -0.47", "Zn 2.46 -0.55 -0.47", "O 2.49 -0.51 1.53", "O 0.80 2.41 1.53", "O -1.04 -2.70 -1.39", "O -2.86 0.45 -1.39", "Zn -0.90 -2.43 2.09", "Zn -2.56 0.43 2.09", "Zn 0.67 -3.27 -0.57", "Zn -2.49 2.21 -0.57", "Zn 0.72 0.41 -3.29", "O 2.32 -2.38 -1.19", "O -0.90 3.20 -1.19", "O 0.72 -3.31 1.41", "O -2.51 2.28 1.41", "O -0.97 -0.56 -3.70", "Zn 2.33 -2.38 2.07", "Zn -0.89 3.21 2.07", "O 0.76 0.44 4.11", "O 4.02 0.42 -1.17", "O 2.37 3.27 -1.17", "Zn -0.93 -2.56 -3.38", "Zn -2.68 0.48 -3.38", "Zn -2.64 -3.47 -0.53", "Zn -4.32 -0.55 -0.53", "O -2.53 -3.34 1.42", "O -4.16 -0.52 1.42"]}, "warnings_in_any_run_including_those_set_aside": {"cutoff_below_recommended": "The cutoff of 420 eV is below the recommended 500 eV.", "barrier_in_doubt": "The path is highest at an end point, so it has no barrier, to the accuracy of force_tolerance.", "neb_end_point": "The last end point is at least 0.126 eV higher than another geometry on the same side of the energy maximum, so the barrier from this end point is underestimated.", "lost_moment": "An atom or the cell lost its initial magnetic moment."}, "run_times": ["a first look at one charge, with several r²SCAN relaxations side by side, in our DFT code (97 atoms): 371 s on 16 vCPUs (Intel Xeon).", "a stretch of the search, which is many r²SCAN relaxations and elastic bands, in our DFT code, 4 runs (97 to 301 atoms): 2,552 to 7,842 s each on 16 vCPUs (AMD EPYC).", "r²SCAN single point, in our DFT code, 2 runs (97 atoms): 36 to 42 s each on 16 vCPUs (AMD EPYC).", "r²SCAN single point, at the higher cutoff and on the finer mesh, in our DFT code, 5 runs (301 atoms): 356 to 480 s each on 16 vCPUs (AMD EPYC).", "relaxations in r²SCAN and then in HSE06, in our DFT code, 3 runs (97 atoms): 87 to 155 s each on 16 vCPUs (AMD EPYC).", "elastic bands in r²SCAN and then in HSE06, with their ends' relaxations, in our DFT code, 2 runs (97 atoms): 728 to 740 s each on 16 vCPUs (AMD EPYC).", "HSE06 single point, in our DFT code (97 atoms): 75 s on 16 vCPUs (AMD EPYC).", "r²SCAN single points that test a closed shell against spin-polarised states, in our DFT code (301 atoms): 1,061 s on 16 vCPUs (AMD EPYC).", "r²SCAN and HSE06 single points that test a closed shell against spin-polarised states, in our DFT code, 2 runs (97 atoms): 398 to 505 s each on 16 vCPUs (AMD EPYC)."]}